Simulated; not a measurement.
{"film": "amorphous InGaZnO₄ of low density (4.75 g/cm³)", "defect": "an oxygen vacancy", "method": "Plane-wave PAW DFT in VASP 6.6.1, with the potentials In_d, Ga_d_GW, Zn, O and H, at 450 eV, in a periodic amorphous cell of about 72 metal atoms, made self-consistent at the one k-point (¼, ¼, ¼). Each run begins with a rough one in PBEsol, which in a charged cell gives a BRMIX warning, as it starts from neutral atoms. Every run is a single point at a structure that r²SCAN relaxed in our DFT code, in a cell that a learned potential had quenched. A defect's structure is a minimum from a search about one site. It needn't be the lowest there, nor its charge the stable one. The cell has one defect for about 100 O, and a uniform background cancels any charge. Its O are matched to the perfect film's by the least movement, which also names any vacant site, and a distance from the defect is from the nearest of that site and its H. The O K edge is the absorption of X-rays by one O's 1s electron, in the dipole approximation, as the mean of three polarisations. The cell is made self-consistent, without spin, with a whole 1s electron or half of one taken from that O and from the cell, in the meta-GGA r²SCAN or LAK. With that density held, the empty levels are found at four special k-points. A line's energy is its level, plus the cost in total energy of the whole hole in the same functional, plus one constant for each method, which puts crystalline ZnO's highest peak at 537.6 eV, the median of seven published spectra, which span 1.1 eV. Lines are Gaussians, 1 eV wide at half height, and there are no vibrations or excitations of a second electron. Everything is for 528 to 548 eV. The edge is where the cross-section first reaches 0.25 Mb, the mean energy is weighted by it, and a peak is a maximum that stands out by 3% of the highest. An initial-state shift is the depth of r²SCAN's 1s level with no hole, less the mean in the perfect cell. For that, the levels of the half of the atoms that lie furthest from the defect are aligned with the perfect cell's. The O is the hydroxyl's, or at a vacancy the one within 4 Å whose level the vacancy changes most, up or down. It's compared with the O at the same site of the perfect film. A film's spectrum would be the mean over all its O. The initial-state shifts aren't corrected for the charged defect's periodic images or background. In, Ga and Zn count as bonded to O within 2.65, 2.35 and 2.5 Å, and to H within 2.45, 2.2 and 2.25, and H to O within 1.3.", "film's_making": "The film is modelled by 8 cubic, periodic and stoichiometric cells of 168 atoms, with no surface and no hydrogen of their own. A learned potential cooled each from a melt, at 10 K/ps from 1,900 to 700 K, in a swollen box that it then released, which left it less dense, with wider voids. r²SCAN relaxed the cells to zero pressure, though a cube keeps a shear stress of about 1 GPa, and aged them: it put a vacancy (neutral, and +2) or a proton at each O, or a hydride beside each metal atom, relaxed, undid that and relaxed again, and kept any form that was over 0.04 eV lower with no O–O or metal–metal bond. A wider search can still find lower ones. A sputtered or ALD film isn't made so, and its structure may differ.", "known_errors": "At three sites in r²SCAN with a whole hole, a 3×3×3 mesh in place of the four k-points changed the cross-section by 1% on average, and moved the edge and peaks by at most 0.1 eV, though a faint peak can come or go. No larger cell was tried, and no second code has repeated a spectrum.", "lab_check": "Six measured peaks of crystalline β-Ga₂O₃, In₂O₃ and Mg(OH)₂ were compared with our nearest ones. On the scale that we had fixed beforehand, from the highest peaks of ZnO and MgO, r²SCAN's with a whole hole were 1.0 eV off on average, or 30% of the peaks' spacing, which misses our bar of 15%. That matched different peaks of MgO, so after seeing the spectra we set the scale here on ZnO alone. On it the miss is 0.5 eV (15%) with a whole hole in either functional, which is no fresh test. Half a hole does as well on the oxides, but gives no separate first peak in the hydroxide. The heights weren't checked, and we found no measured spectrum of a film like these or of a defect.", "series": "O K edges: oxygen vacancies in amorphous InGaZnO₄ of low density (4.75 g/cm³)", "cell": {"name": "cell 8, site 114", "atoms_with_no_defect": "In24 Ga24 Zn24 O96", "side_Å": 13.98, "film's_density_g/cm³": 4.75}, "charge": "+2", "metals_about_the_vacant_site_in_the_perfect_film": "InGa2", "atoms_within_4_Å_of_the_defect_or_described_below,_by_their_numbers_in_this_cell,_xyz_in_Å": "the vacant site: 0.00 0.00 0.00; In 8: 1.65 -0.98 -0.50; O 110: -0.29 -1.60 -1.19; O 93: -1.94 1.82 0.35; O 96: -1.09 -2.03 1.43; Ga 45: -1.93 -1.92 -0.37; O 163: 2.74 0.74 -0.25; Ga 27: -0.56 2.74 1.10; O 152: 2.05 -1.85 1.33; Ga 46: 0.49 -2.07 2.34; O 109: -0.02 1.96 2.62; O 80: -3.23 -0.63 0.18; O 162: 1.03 3.37 0.22; Ga 44: 2.62 2.52 0.35; O 103: 2.13 -2.13 -2.12; Zn 71: -3.25 0.83 1.58; Ga 39: 0.39 -2.54 -2.74; Zn 58: -0.18 0.46 3.78; O 134: 0.97 -0.99 3.70", "about_this_form": ["The film doesn't go back once this defect is undone, so its changes include a lasting rearrangement."], "O": "atom 96", "is": "the most changed O within 4 Å", "neighbours_(and_how_many_O_each_metal_has)": "Ga at 1.83 Å (4 O), Ga at 1.93 Å (5 O), Ga at 1.99 Å (5 O)", "from_the_defect_Å": 2.71, "in_the_perfect_film": "Ga at 1.85 Å (4 O), Ga at 1.86 Å (4 O), Ga at 1.97 Å (4 O)", "moved_from_there_Å": 0.35, "initial-state_shift_in_r²SCAN_eV": 0.02, "of_which_the_change_from_the_perfect_film_eV": -0.54, "absorption_in_the_perfect_film": {"cross-section_in_Mb_at_every_0.5_eV_from_528_eV": {"r²SCAN, whole hole": "0.00 0.00 0.00 0.00 0.00 0.00 0.00 0.01 0.06 0.16 0.32 0.49 0.71 1.07 1.43 1.33 1.02 0.90 0.85 0.74 0.61 0.57 0.64 0.75 0.78 0.74 0.66 0.54 0.46 0.40 0.35 0.33 0.34 0.36 0.34 0.30 0.29 0.29 0.30 0.31 0.34", "r²SCAN, half a hole": "0.00 0.00 0.00 0.00 0.00 0.00 0.01 0.03 0.09 0.16 0.24 0.37 0.53 0.82 1.16 1.29 1.15 1.11 1.11 0.94 0.77 0.72 0.81 0.92 0.95 0.99 0.93 0.78 0.63 0.52 0.48 0.46 0.45 0.43 0.38 0.35 0.33 0.34 0.35 0.36 0.38", "LAK, whole hole": "0.00 0.00 0.00 0.00 0.00 0.00 0.00 0.02 0.07 0.18 0.33 0.50 0.73 1.09 1.36 1.24 1.02 0.90 0.79 0.66 0.55 0.53 0.62 0.73 0.76 0.72 0.64 0.54 0.46 0.40 0.35 0.34 0.34 0.35 0.32 0.29 0.28 0.29 0.30 0.30 0.33"}, "peaks_in_eV_(and_Mb)": {"r²SCAN, whole hole": "535.1 (1.46), 539.9 (0.79)", "r²SCAN, half a hole": "535.4 (1.29), 540.5 (0.99)", "LAK, whole hole": "535.1 (1.37), 539.9 (0.77)"}, "edge_eV": {"r²SCAN, whole hole": 532.79, "r²SCAN, half a hole": 533.03, "LAK, whole hole": 532.75}, "mean_energy_eV": {"r²SCAN, whole hole": 538.75, "r²SCAN, half a hole": 539.2, "LAK, whole hole": 538.73}}, "absorption_with_the_defect": {"cross-section_in_Mb_at_every_0.5_eV_from_528_eV": {"r²SCAN, whole hole": "0.00 0.00 0.00 0.00 0.00 0.01 0.03 0.09 0.21 0.35 0.49 0.65 0.87 1.15 1.26 0.99 0.64 0.59 0.73 0.70 0.62 0.66 0.70 0.67 0.70 0.72 0.64 0.56 0.52 0.46 0.41 0.38 0.39 0.42 0.40 0.39 0.41 0.40 0.36 0.34 0.34", "r²SCAN, half a hole": "0.00 0.00 0.00 0.00 0.00 0.02 0.06 0.13 0.20 0.27 0.40 0.52 0.69 0.97 1.20 1.12 0.86 0.83 0.86 0.78 0.78 0.81 0.81 0.81 0.86 0.83 0.79 0.78 0.73 0.62 0.53 0.49 0.52 0.50 0.47 0.49 0.49 0.45 0.41 0.40 0.40", "LAK, whole hole": "0.00 0.00 0.00 0.00 0.00 0.01 0.04 0.12 0.23 0.37 0.50 0.65 0.86 1.09 1.14 0.94 0.64 0.64 0.73 0.64 0.61 0.64 0.63 0.61 0.67 0.71 0.63 0.56 0.53 0.47 0.41 0.38 0.39 0.41 0.39 0.40 0.42 0.39 0.34 0.32 0.33"}, "peaks_in_eV_(and_Mb)": {"r²SCAN, whole hole": "534.9 (1.27), 537.1 (0.74), 540.3 (0.73), 544.5 (0.42)", "r²SCAN, half a hole": "535.1 (1.22), 536.8 (0.87), 540.1 (0.86)", "LAK, whole hole": "534.9 (1.15), 537.0 (0.73), 540.4 (0.71), 546.0 (0.42)"}, "edge_eV": {"r²SCAN, whole hole": 532.15, "r²SCAN, half a hole": 532.37, "LAK, whole hole": 532.08}, "mean_energy_eV": {"r²SCAN, whole hole": 538.88, "r²SCAN, half a hole": 539.29, "LAK, whole hole": 538.86}}, "change_from_the_perfect_film_eV": {"edge": {"r²SCAN, whole hole": -0.64, "r²SCAN, half a hole": -0.67, "LAK, whole hole": -0.67}, "mean energy": {"r²SCAN, whole hole": 0.14, "r²SCAN, half a hole": 0.09, "LAK, whole hole": 0.13}}, "run_times": ["r²SCAN ground state, with core levels and field gradients, in VASP, 2 runs (167 to 168 atoms): 868 to 932 s each on 16 vCPUs (AMD EPYC, Intel Xeon).", "r²SCAN single point with a core hole, and its absorption at that density, in VASP, 2 runs (167 to 168 atoms): 3,451 to 3,897 s each on 16 vCPUs (AMD EPYC, Intel Xeon).", "r²SCAN single point with half a core hole, and its absorption at that density, in VASP, 2 runs (167 to 168 atoms): 3,290 to 4,780 s each on 16 vCPUs (AMD EPYC).", "LAK single point with a core hole, and its absorption at that density, in VASP, 2 runs (167 to 168 atoms): 2,723 to 3,589 s each on 16 vCPUs (AMD EPYC, Intel Xeon).", "LAK ground state, with core levels and field gradients, in VASP, 2 runs (167 to 168 atoms): 1,325 to 1,357 s each on 16 vCPUs (AMD EPYC)."]}